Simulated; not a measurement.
{"formula": "KCaBiBr6", "space_group": "P-31c", "property": "effective masses", "method": {"name": "r²SCAN+rVV10 without spin–orbit coupling or phonons, as the bare bands' conductivity masses, averaged over each edge's carriers at 300 K", "program": "The DFT code and BoltzTraP2 26.3.1"}, "notes": ["A carrier's mass is the harmonic mean over directions.", "The distance to the next band is the least at one k-point, among the states within 0.1 eV of the edge.", "Spin–orbit coupling on its heavy atoms can change the masses markedly.", "Coordinates of k are in the reciprocal axes of the conventional cell.", "The remaining notes are on the crystal's structure and ground state.", "Without spin–orbit coupling, the gap in r²SCAN+rVV10 of a compound of Pb, Bi or Po can be far wider than the real one, as it is in PbTe and Bi₂Te₃.", "With spin–orbit coupling a gap in r²SCAN+rVV10 is usually too narrow, so it needn't be nearer the real one than the gap without."], "caution": "Some of these results are doubtful; see the notes after them.", "structure": {"cell": {"a": 7.405, "c": 13.675}, "sites": [["K", "2b", 0, 0, 0], ["Ca", "2c", "1/3", "2/3", 0.25], ["Bi", "2d", "2/3", "1/3", 0.25], ["Br", "12i", 0.0017, 0.3671, 0.6293]], "relaxed_in": "r²SCAN+rVV10", "starting_structure": "a calculated one from the Alexandria database"}, "values": {"electron_mass_mₑ": 6.5, "electron_masses_by_direction_mₑ": {"in the ab plane": 5.0, "along c": 18}, "electron_density_of_states_mass_mₑ": 8.9, "effective_density_of_conduction_states_at_300_K_per_cm3": 6.7e+20, "conduction_bottom_at": "Γ", "distance_to_the_next_conduction_band_eV": 0.0, "hole_mass_mₑ": 11, "hole_masses_by_direction_mₑ": {"in the ab plane": 11, "along c": 13}, "hole_density_of_states_mass_mₑ": 15, "effective_density_of_valence_states_at_300_K_per_cm3": 1.5e+21, "valence_top_at": "near k = (0.2, 0.2, 0)", "distance_to_the_next_valence_band_eV": 0.0}, "ground_state": {"method": "r²SCAN+rVV10", "program": "dft", "energy_above_hull_meV_per_atom": 13, "magnetic_order": "none"}, "notes_on_the_results": {"notes": ["With spin–orbit coupling the conduction bottom is at a point near k = (0.33, 0.33, 0.33), so the electrons' masses may differ from these."], "on_the_method": {"known_error": "We have no test on bands as narrow as its electrons' and holes', whose masses depend strongly on the functional, and whose real carriers often hop as small polarons."}}, "run_times": {"this_property": ["r²SCAN+rVV10 single point with band energies, 5 runs (18 atoms, 18 k-points): from 6 s (bands at 17 k-points) to 40 s (bands at 320 k-points) on 16 vCPUs, summing to 2.1 min.", "r²SCAN+rVV10 single point with band energies (18 atoms, 18 k-points, bands at 1 k-point): 16 s on 4 vCPUs (Intel Xeon).", "BoltzTraP2, band interpolation and Boltzmann transport (18 atoms, 13 bands, 134 irreducible k-points): 4 s on 4 vCPUs (AMD EPYC).", "Together these used 36 vCPU-minutes."]}}